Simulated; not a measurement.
{"formula": "La2SiO4Se", "space_group": "Pbcm", "property": "relaxed structure and formation energy", "method": {"name": "r²SCAN", "program": "dft", "known_error": "On oxides and halides in our tests, it missed measured formation enthalpies by 0.07 eV per atom and volumes by 1% on average. Its competing phases and elements may have used any of our builds. Put on one zero, their energies agreed within 0.13 meV per atom in nine of ten, but about one magnetic run in fifty ended in another state."}, "notes": ["A learned potential took the relaxation's first steps, and DFT finished it. No distortion of lower symmetry was looked for, except any that an order of spins or orbitals brings, so the crystal may be unstable against one.", "The hull is built from a list of measured and predicted phases of these elements, in the same method. Most of those were relaxed by a learned potential and then loosely by DFT, which in a few left the potential's cell as it was.", "A label such as La1 counts that element's sites, in the structure's order.", "Our list of phases has no other structure of this formula, so none was compared.", "The gap in r²SCAN is typically 20 to 30% too narrow, by our tests."], "structure": {"cell": {"a": 6.303, "b": 7.346, "c": 11.221}, "sites": [["La", "4c", 0.1067, 0.25, 0], ["La", "4d", 0.3754, 0.5381, 0.25], ["Si", "4c", 0.6114, 0.25, 0], ["O", "8e", 0.2341, 0.5789, 0.0325], ["O", "8e", 0.4529, 0.2313, 0.6154], ["Se", "4d", 0.0803, 0.8989, 0.25]], "relaxed_in": "r²SCAN", "before_relaxation": {"source": "a calculated one from the Materials Project", "space_group": "Pbcm", "cell": {"a": 6.299, "b": 7.333, "c": 11.212}, "sites": [["La", "4c", 0.107, 0.25, 0], ["La", "4d", 0.3754, 0.5374, 0.25], ["Si", "4c", 0.6115, 0.25, 0], ["O", "8e", 0.2338, 0.5783, 0.0324], ["O", "8e", 0.4529, 0.2317, 0.6156], ["Se", "4d", 0.0802, 0.8975, 0.25]]}}, "values": {"formation_energy_eV_per_atom": -3.338, "energy_above_hull_meV_per_atom": 0, "cohesive_energy_eV_per_atom": 6.64, "band_gap_eV": 2.89, "gap_is_direct": false, "least_direct_gap_eV": 2.97, "density_g_per_cm3": 5.74, "volume_Å3_per_atom": 16.24, "magnetic_order": "none", "dimensions_of_bonding": 3, "is_polar": false, "nearest_neighbours_Å": {"Si–O": 1.63, "La–O": 2.51, "La–Se": 3.05}, "neighbours": {"La1": "6 O (2 at 2.52, 2 at 2.54 and 2 at 2.57 Å), 2 Si at 3.12 and 3.18 Å and 2 Se at 3.23 Å [2 more Se at 3.81 Å]", "La2": "6 O (2 at 2.51, 2 at 2.54 and 2 at 2.61 Å), 3 Se (1 at 3.05, 1 at 3.24 and 1 at 3.58 Å) and 2 Si at 3.21 Å", "Si": "4 O (2 at 1.63 and 2 at 1.64 Å) [SiO₄ tetrahedron, angles 105 to 118°]", "O1": "1 Si at 1.63 Å and 3 La (1 at 2.52, 1 at 2.57 and 1 at 2.61 Å)", "O2": "1 Si at 1.64 Å and 3 La (1 at 2.51 and 2 at 2.54 Å)", "Se": "5 La at 3.05 to 3.58 Å"}, "shortest_distances_of_other_pairs_Å": {"La–La": 3.9, "Si–Si": 3.93}, "lowest_mixture_of_other_formulas": [{"formula": "La4Si2O7Se3", "space_group": "I4_1/amd", "share_of_atoms": 0.5, "formation_energy_eV_per_atom": -3.16, "structure_is_from": "the Materials Project"}, {"formula": "La2Si2O7", "space_group": "P-1", "share_of_atoms": 0.344, "formation_energy_eV_per_atom": -3.49, "structure_is_from": "the Materials Project"}, {"formula": "La2O2Se", "space_group": "P-3m1", "share_of_atoms": 0.156, "formation_energy_eV_per_atom": -3.395, "structure_is_from": "the Materials Project"}], "energy_above_that_mixture_meV_per_atom": -28}, "measured": ["Measured: density 5.813 g/cm³ (orthorhombic, single crystal, 111 K, calculated from X-ray cell)."], "notes_on_the_results": {"notes": ["Through its 6 O and 2 Se, La1 shares faces with 2 La, edges with 4 La and 2 Si, and corners with 6 La and 2 Si. Through its 6 O and 3 Se, La2 shares faces with 4 La, edges with 2 La and 2 Si, and corners with 8 La and 2 Si. Through its 4 O, Si shares edges with 4 La, and corners with 4 La.", "The formation energy is relative to double hcp La, diamond Si, O₂ molecules and trigonal Se.", "The relaxed crystal is itself among the listed phases, one from the Materials Project, and the Materials Project or the COD lists a sample in its space group.", "No moments survive from a start with parallel spins.", "The band gap is indirect, from Γ to the zone-boundary point k = (0.5, 0, 0). The least direct gap lies at the zone-boundary point k = (0.5, 0, 0). Here k is in the reciprocal axes of the conventional cell."]}, "run_times": {"relaxation_and_ground_state": ["The learned potential PET-MAD, first guess at the structure, which DFT may not use (32 atoms): 10 s on 4 vCPUs (AMD EPYC).", "r²SCAN single point (32 atoms, 16 k-points, spin-polarised): 28 s on 4 vCPUs (AMD EPYC).", "r²SCAN single point (32 atoms, 90 k-points): 14 s on 16 vCPUs (AMD EPYC).", "r²SCAN relaxation (32 atoms, 16 k-points, 7 steps): 17 s on 16 vCPUs (AMD EPYC).", "r²SCAN single point with band energies (32 atoms, 16 k-points, bands at 59 k-points): 22 s on 16 vCPUs (AMD EPYC).", "r²SCAN single point with band energies (32 atoms, 16 k-points, bands at 8 k-points): 24 s on 4 vCPUs (AMD EPYC).", "Together these used 18 vCPU-minutes."]}}